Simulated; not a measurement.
{"formula": "InNpCl5", "space_group": "C2/c", "property": "magnetic ground state among collinear orders", "method": {"name": "r²SCAN+rVV10", "program": "dft", "known_error": "On compounds of Ce, Yb and the actinides in our tests, it told rightly whether a magnet has a net moment or is an antiferromagnet in 29 of 41, and gave moments to 30 of 43 that have no magnetic order."}, "notes": ["The moments are spins alone, and a site's is that within a sphere whose radius is about 0.4 of its atom's shortest bond.", "A label such as Cl3 counts that element's sites, in the structure's order.", "The values with spin–orbit coupling rest on a further run, with no atom moved and the spins started along c. All the others leave it out. A small change in an actinide's spin doesn't show that the coupling matters little.", "A partly filled 5f shell has several states in r²SCAN, and a calculation can end in one that is up to 0.1 eV per atom above the lowest, with another gap and another ranking of the magnetic orders.", "The moments on neptunium are the spins alone, without the orbital moment, which opposes the spin and is usually as large or larger. The real moments on neptunium, and their order, may be quite different, or they may vanish.", "r²SCAN puts the filled 5f levels of neptunium too high and the empty ones too low, so the real gap may be much wider than r²SCAN's, as it was by 1.5 to 2 eV in our tests of three dioxides."], "caution": "Some of these results are doubtful; see the notes after them.", "values": {"magnetic_order": "antiferromagnetic", "kind_of_order_is_decided_in_this_method": true, "net_moment_μB_per_formula_unit": 0.0, "site_moments_μB": {"Np": [2.84, -2.84], "Cl3": [0.03, -0.03]}, "with_spin_orbit": {"sizes_of_spin_moments_μB": {"Np": 2.69}}, "without_it_on_the_same_k_points": {"sizes_of_spin_moments_μB": {"Np": 2.84}}, "list_of_orders": [{"order": "the ground state's order (spins opposed in all of the Np–Np pairs at 5.44 Å and all at 6.81 Å)", "energy_meV_per_magnetic_atom": -1.3}, {"order": "spins opposed in all of the Np–Np pairs at 5.44 Å and half at 6.81 Å", "energy_meV_per_magnetic_atom": -1.2}, {"order": "spins opposed in all of the Np–Np pairs at 5.44 Å and none at 6.81 Å", "energy_meV_per_magnetic_atom": -1.0}, {"order": "spins opposed in half of the Np–Np pairs at 5.44 Å and all at 6.81 Å", "energy_meV_per_magnetic_atom": -0.5}, {"order": "parallel spins", "energy_meV_per_magnetic_atom": 0}]}, "structure": {"cell": {"a": 11.452, "b": 7.359, "c": 10.875, "beta": 114.17}, "sites": [["In", "4e", 0, 0.4965, 0.25], ["Np", "4a", 0, 0, 0], ["Cl", "4e", 0, 0.0472, 0.25], ["Cl", "8f", 0.1131, 0.3103, 1.0334], ["Cl", "8f", 0.2111, 0.1647, 0.6232]], "relaxed_in": "r²SCAN+rVV10", "starting_structure": "a calculated one from the Alexandria database"}, "ground_state": {"method": "r²SCAN+rVV10", "program": "dft", "energy_above_hull_meV_per_atom": 189}, "notes_on_the_results": {"notes": ["By their coarse meshes of k-points, the list's energies can be several meV off.", "The crystal's relaxation moved far from the starting structure.", "Spins are opposed in all of the Np–Np pairs at 5.44 Å and in all at 6.81 Å. The spins form alternating (1 0 −1) layers, 4.7 Å apart. The pairs that Cl bridges at over 140° are Np–Cl–Np at 5.44 Å (165°), all opposed.", "This is the lowest state found from 13 collinear starts. The list's distances and energies, per Np, are from rougher runs with fewer k-points, on the structure relaxed from parallel spins. With the full k-points, and relaxed only where that promised a gain, this state lies 1.2 meV per Np below parallel spins. Relaxing this order promised next to no gain, so its structure is the one to which the parallel start relaxed. The list leaves out further states, from −0.5 up."]}}